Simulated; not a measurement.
{"film": "amorphous In–Zn oxide (In:Zn = 1:5)", "defect": "a proton", "series": "Protons in whole cells of amorphous In–Ga–Zn oxides, from film to film", "method": "Plane-wave PAW DFT in our DFT code, at the one k-point (¼, ¼, ¼) and at the film's own fixed lattice. r²SCAN found the structures, with the middle of a smooth cutoff at 330 eV in the searches and then at 540 eV. HSE06, DD-PBE0 and HISS are single points at those structures, at 510 eV. DD-PBE0 has 1/ε∞ = 0.253 of exact exchange, by the film's calculated ε∞, and HISS is a double range-separated hybrid. An even number of electrons was relaxed without spin, and then tested for a lower magnetic state in r²SCAN, but not in the hybrids. \"HSE06, relaxed\" has each structure converged again in HSE06. The search alone was at the k-point (½, ½, ½). A site is named by the metals about its O in the perfect film. The proton was relaxed from three starts on every O, and from more on the lower ones, with no anneal of the film. The hydride was relaxed in holes throughout the cell, and again about the lowest. A minimum or a hop wasn't kept if its atoms that move over 0.5 Å are 20 or more, and form a chain across the cell, and so join their own images. A glass can relax for good when it's disturbed. So at low or limiting minima the defect was undone and the film relaxed, and any gain of over 0.05 eV was added back there, and at each minimum that is nearer to that film than to the first. That test can miss a gain, so a low site may still owe some of its depth to one. It can also find a gain that a form hadn't taken, which puts that form too high. At −1, H was also searched throughout the cell as a hydroxyl beside two electrons that metals trap, mostly by drawing two metals together as the O between them made way. That search was at (¼, ¼, ¼), and passed over any form whose undoing left the glass itself lower. Each such form has its own correction for images. It had no hops, so how fast it arises is unknown. The table's energies are r²SCAN single points at 540 eV on the search's structures. An O's lowest minimum may also be one that the search for hops came upon, and the low sites were searched hardest. The cell's lowest were relaxed again at 540 eV. A linear fit of ours, of the hybrids' energies to interatomic distances, then picked any further minima of charge +1 that a hybrid might put under the lowest, and up to three of those were converged too. One was passed over if it lay in another relaxed film, or if its own or a neighbour's undoing showed a gain in r²SCAN, or by that fit one of over half its depth in a hybrid. No value is the fit's. A formation energy has the Fermi level at the same method's conduction edge, with the atoms at rest, counts O from ½O₂ and H from ½H₂, and has Kumagai and Oba's correction for a charge's images, as the mean over the cell's converged structures at that charge. The level is the Fermi level at which the lowest forms that were found at the two charges tie, wherever they lie in the cell. It's counted from that edge, so one in the gap is negative. Lengths, charges and harmonic wavenumbers are r²SCAN's. In, Ga and Zn count as bonded to O within 2.65, 2.35 and 2.5 Å, and to H within 2.45, 2.2 and 2.25. A bond to O is broken or made if it passes that by 0.15 Å on both sides.", "film's_making": "The film is modelled by 6 cubic, periodic and stoichiometric cells of 150 atoms, with no surface and no hydrogen of their own. A learned potential cooled each from a melt, at 30 K/ps from 1,900 to 700 K, at no pressure. Most compositions were cooled more slowly, but those like this one then tend to crystallise. 2 more of this film's cells were dropped for beginning to crystallise. r²SCAN relaxed the cells to zero pressure, though a cube keeps a shear stress of about 1 GPa, and aged them: it put a vacancy (neutral, and +2) or a proton at each O, or a hydride beside each metal atom, relaxed, undid that and relaxed again, and kept any form that was over 0.04 eV lower with no O–O or metal–metal bond. A wider search can still find lower ones. A sputtered or ALD film isn't made so, and its structure may differ.", "known_errors": "In six cells of different compositions, r²SCAN's search for the proton went on with more starts at every O and about 70% more hops, which lowered the lowest site in one, by 0.06 eV. An anneal by a learned potential, of 32 ps at up to 900 K, then led to a deeper site in two, by 0.12 and 0.18 eV (9 and 15% of the long-range barrier), or in all six, by up to 0.5, if changes that span the cell count. None of those cells was of lowered density. Some of a site's depth in a hybrid may be a gain of the film's that r²SCAN lacks. The remaining tests were of defects at single sites in such films. Forms in five compositions were relaxed again in cells eight times as large, in r²SCAN at the lower cutoff and with no new search. Some bare vacancies then gave their electrons to the band, and fell by 0.4 to 1.5 eV (30% of r²SCAN's gap or more), so the small cell can hold forms that a film wouldn't. They were all three neutral ones whose filled level lay within 0.3 eV of the conduction edge, three of 13 from there to 0.7, and seven of nine at +1 within 0.6, but none of 13 deeper forms. With electrons kept at the defect, 39 levels moved by 0.05 eV (root mean square; 4% of that gap), and 81 formation energies by 0.06, but 20 others, in which more than five atoms move over 0.5 Å, by 0.18 (15%). At the same structures, 16 r²SCAN levels differed in VASP by 0.04 eV, and 40 formation energies by 0.07 (root mean squares; 3 and 5% of the gap). From each method's conduction edge, 29 levels lay on average 0.57 eV higher in r²SCAN than in the RPA with G₀W₀'s edge, and 0.40 higher in HSE06 (19 and 14% of G₀W₀'s gap). DD-PBE0's and HISS's differed from the RPA's by 2 and 5% of it (root mean squares), though their gaps are 17% wider. Those tests were made before the hydroxyl was searched at −1. With about twice the starts its energy stayed within 0.05 eV at 17 of 24 sites, fell at six, by up to 0.3 eV (about 25% of r²SCAN's gap), and rose at one, by 0.4. A site then also starts from the whole cell's other minima, which lowered about one in eight, by a median of 0.3 eV and up to 1.2. Others may be missed by as much. In cells eight times as large, 20 forms with two electrons trapped beside one H were relaxed again too. Five of the nine whose filled level lay over r²SCAN's conduction edge or within 0.3 eV of it gave them to the band, but none of 11 deeper ones. With their electrons kept, their levels moved by 0.05 eV (root mean square; 3% of r²SCAN's gap). With the hydroxyl, 13 r²SCAN levels differed in VASP by 0.02 eV (2% of the gap), and 11 lay on average 0.57 eV over the RPA's, HSE06's 0.36 over, DD-PBE0's 0.04 under and HISS's 0.06 over (19, 12, 1 and 2% of G₀W₀'s gap). The correction for images puts its whole charge at the H, which by a model of two point charges lowers its level by about 0.02 eV.", "lab_check": "We found no measured thermodynamic level or formation energy of this defect in an amorphous film, so those and their trends with composition are unchecked. r²SCAN and HSE06 make H a shallow donor in crystalline ZnO, In₂O₃ and β-Ga₂O₃, as H or muonium is observed to be, while DD-PBE0 and HISS put its (+1/−1) level 0.3 eV under β-Ga₂O₃'s conduction edge. In dense amorphous InGaZnO₄ each method makes the lowest H⁺ stabler than the lowest H⁻ up to the conduction edge, in all eight cells, and in HSE06 no neutral atom was stable at any of 58 sites, as measured carriers and muons imply. A hydroxyl beside two trapped electrons, which was searched after that check, is stabler than the cell's lowest H⁺ at the edge in one of them in DD-PBE0 and HISS, and in none in r²SCAN or HSE06. With no bar set, H⁻'s filled level there (at the 50 or so sites where it stood out from the valence band) was on average 27% shallower in HSE06 than a measured state that grows with H but may be OH's, and 3 to 6% deeper in HISS and DD-PBE0. Five of hydrogen's harmonic wavenumbers in crystalline ZnO and In₂O₃ were 5.3% from measured ones in r²SCAN (root mean square, with the stretches' anharmonicity taken out), which just misses our bar of 5%. HSE06's gap of amorphous InGaZnO₄ is 21% under measured ones, and DD-PBE0's and HISS's are 8 to 9% over.", "cell": {"name": "cell 4", "atoms": "In12 Zn60 O78", "side_Å": 12.29, "film's_density_g/cm³": 5.92, "defects_per_cm³": "5e+20"}, "table_in_r²SCAN": {"columns": "the O and its metals; and at its lowest minimum, H's distances to that O and to the next in Å, the furthest move of an atom of the film in Å, and the energy. Energies are in eV, over the table's lowest.", "rows": ["72 In2Zn2 1.016 1.68 0.8 0.64", "73 In2Zn2 1.005 1.66 1.1 1.06", "74 In2Zn2 0.972 2.00 0.7 0.88", "75 Zn4 0.985 2.01 0.7 0.93", "76 InZn3 0.993 1.79 0.7 0.91", "77 InZn3 1.057 1.45 1.2 0.62", "78 InZn3 1.024 1.56 1.0 0.54", "79 InZn3 1.029 1.50 1.1 0.51", "80 InZn3 0.986 1.89 0.7 0.33", "81 InZn3 1.038 1.44 0.6 0.34", "82 Zn4 1.007 1.66 0.7 0.93", "83 Zn4 0.974 2.32 1.3 1.27", "84 Zn4 0.985 1.93 1.2 0.39", "85 Zn4 0.997 1.76 0.9 0.79", "86 InZn3 0.986 1.73 0.6 0.71", "87 Zn4 0.970 2.10 1.1 0.41", "88 InZn3 1.015 1.59 1.1 0.26", "89 InZn3 1.011 1.64 0.6 0.13", "90 Zn4 0.992 1.85 1.3 1.01", "91 InZn3 0.971 2.40 1.1 0.93", "92 InZn3 1.013 1.54 1.2 0.62", "93 InZn3 0.968 2.40 0.7 1.25", "94 InZn2 1.009 1.68 0.7 0.30", "95 In2Zn2 0.969 2.50 0.6 0.88", "96 Zn4 0.989 1.82 0.6 0.05", "97 In2Zn2 0.989 1.83 0.7 1.05", "98 Zn4 0.985 1.72 0.6 0.00", "99 InZn3 0.978 1.88 0.8 1.32", "100 In2Zn2 1.020 1.57 1.1 0.53", "101 Zn4 0.984 1.85 0.9 0.50", "102 InZn3 0.980 2.00 0.4 1.17", "103 Zn4 0.980 2.02 0.6 1.50", "104 Zn4 0.974 2.14 0.6 0.45", "105 In2Zn2 1.048 1.53 0.5 0.98", "106 Zn4 0.976 2.13 1.2 0.65", "107 In2Zn2 0.982 1.86 0.4 1.24", "108 Zn4 1.008 1.63 1.4 0.21", "109 Zn4 1.017 1.55 0.7 0.66", "110 Zn4 1.014 1.68 0.6 0.36", "111 Zn4 0.993 1.91 0.8 1.62", "112 Zn4 1.012 1.58 0.9 0.32", "113 Zn4 0.972 2.05 1.2 0.36", "114 In2Zn2 0.980 2.01 1.3 0.06", "115 Zn4 1.011 1.68 1.4 0.75", "116 Zn4 0.994 1.76 1.2 0.49", "117 InZn3 0.969 2.55 1.2 0.30", "118 In2Zn2 0.989 1.82 1.3 0.92", "119 InZn3 0.989 1.83 0.6 1.17", "120 InZn3 1.000 1.57 0.6 0.18", "121 Zn4 0.996 1.85 0.8 0.59", "122 Zn5 0.978 1.84 0.9 0.86", "123 In2Zn2 0.998 1.78 0.8 0.83", "124 InZn3 0.969 2.67 0.6 0.69", "125 In2Zn2 0.973 2.13 1.2 0.98", "126 In3Zn 0.984 1.89 0.6 1.26", "127 InZn3 0.969 2.31 0.4 0.87", "128 InZn2 0.969 2.47 0.2 0.35", "129 Zn4 1.032 1.47 0.8 0.14", "130 In3Zn 0.975 2.14 0.4 0.93", "131 Zn4 0.984 1.93 1.2 0.54", "132 Zn4 1.070 1.41 1.0 0.61", "133 In2Zn2 1.008 1.58 0.8 0.96", "134 InZn2 1.007 1.62 0.6 0.62", "135 Zn3 0.964 2.73 1.9 0.26", "136 Zn4 1.066 1.43 1.1 0.36", "137 Zn4 1.001 1.73 0.6 0.66", "138 Zn4 1.009 1.68 0.7 1.31", "139 InZn3 0.974 2.14 0.7 0.54", "140 InZn3 0.976 2.14 0.9 1.31", "141 InZn3 0.969 2.15 1.2 0.45", "142 Zn4 0.978 1.87 0.6 0.36", "143 Zn4 0.986 1.78 1.2 0.53", "144 InZn3 1.062 1.44 0.5 0.31", "145 Zn4 0.966 2.61 0.8 0.87", "146 InZn3 0.969 2.41 1.8 0.26", "147 In2Zn2 0.983 1.97 0.6 0.26", "148 InZn3 0.997 1.66 0.7 0.92", "149 Zn5 1.008 1.67 0.6 0.25"], "mean_eV": 0.67, "standard_deviation_eV": 0.37, "mean_by_metals_eV": {"InZn2": "0.42 at 3 sites", "Zn4": "0.63 at 31 sites", "InZn3": "0.67 at 25 sites", "In2Zn2": "0.81 at 14 sites"}}, "cell's_gap_eV": {"r²SCAN": 0.86, "HSE06": 1.97, "DD-PBE0": 2.69, "HISS": 2.86, "HSE06, relaxed": 2.02}, "lowest_at_charge_+1": [{"site": "O 98 (Zn4)", "its_metals_in_the_perfect_film_(and_how_many_O_each_has)": "Zn at 1.88 Å (4 O), Zn at 2.01 Å (4 O), Zn at 2.06 Å (4 O), Zn at 2.09 Å (4 O)", "hydrogen_is": "a hydroxyl", "hydrogen": [{"nearest_O_Å": 0.984, "next_O_Å": 1.72, "between_those_O_Å": 2.7, "nearest_O's_metals": "Zn at 1.94 Å (4 O), Zn at 2.06 Å (4 O)", "Bader_charge_e": 0.58}], "H's_wavenumbers_cm⁻¹": [3293, 1207, 709], "film's_change": {"furthest_move": "Zn by 0.59 Å", "move_over_0.5_Å": "1 Zn and 2 O", "bonds_broken": "2 Zn–O"}, "atoms_within_3.5_Å_xyz": "H 0.00 0.00 0.00; O 0.22 0.83 0.48; O -0.33 -1.39 -0.95; Zn 1.60 0.12 1.65; Zn -0.88 2.06 -0.75; Zn -0.03 -2.23 0.81; Zn -2.24 -0.87 -0.97; In -0.01 -0.19 -2.76; O 0.35 -1.20 2.53; O -1.93 0.89 -1.87; O 0.69 1.91 -2.04; O -3.03 -0.23 0.67; O 3.02 -0.67 0.41; Zn 1.80 2.73 -0.71; Zn 3.07 -0.28 -1.40", "formation_energy_eV": {"r²SCAN": -1.3, "HSE06": -1.13, "DD-PBE0": -0.83, "HISS": -0.92, "HSE06, relaxed": -1.1}}, {"site": "O 98 (Zn4)", "its_metals_in_the_perfect_film_(and_how_many_O_each_has)": "Zn at 1.88 Å (4 O), Zn at 2.01 Å (4 O), Zn at 2.06 Å (4 O), Zn at 2.09 Å (4 O)", "hydrogen_is": "a hydroxyl", "hydrogen": [{"nearest_O_Å": 0.968, "next_O_Å": 2.28, "between_those_O_Å": 3.14, "nearest_O's_metals": "Zn at 1.96 Å (4 O), Zn at 2.07 Å (4 O), Zn at 2.33 Å (5 O)", "Bader_charge_e": 0.56}], "H's_wavenumbers_cm⁻¹": [3676, 945, 607], "film's_change": {"furthest_move": "O by 0.66 Å", "move_over_0.5_Å": "2 O and 1 Zn", "bonds_broken": "2 Zn–O"}, "atoms_within_3.5_Å_xyz": "H 0.00 0.00 0.00; O 0.71 0.64 -0.17; O -2.22 -0.49 -0.17; Zn 2.25 -0.18 0.71; O 1.00 -1.47 1.64; Zn -0.18 1.79 -1.65; Zn 0.67 -2.49 -0.12; O 0.35 -1.74 -1.89; Zn -2.08 0.89 1.28; Zn -1.53 -1.18 -1.86; O -0.53 1.56 2.26; Zn 0.62 2.58 1.11; Zn 0.36 -0.04 2.86; O -1.31 0.64 -2.70; O -0.33 3.29 -0.52; Zn -2.31 -2.40 0.49", "formation_energy_eV": {"r²SCAN": -1.29, "HSE06": -1.12, "DD-PBE0": -0.82, "HISS": -0.91, "HSE06, relaxed": -1.09}}, {"site": "O 98 (Zn4)", "its_metals_in_the_perfect_film_(and_how_many_O_each_has)": "Zn at 1.88 Å (4 O), Zn at 2.01 Å (4 O), Zn at 2.06 Å (4 O), Zn at 2.09 Å (4 O)", "hydrogen_is": "a hydroxyl", "hydrogen": [{"nearest_O_Å": 0.985, "next_O_Å": 1.72, "between_those_O_Å": 2.71, "nearest_O's_metals": "Zn at 1.94 Å (4 O), Zn at 2.07 Å (4 O)", "Bader_charge_e": 0.58}], "H's_wavenumbers_cm⁻¹": [3278, 1206, 726], "film's_change": {"furthest_move": "O by 0.47 Å", "bonds_broken": "1 Zn–O"}, "atoms_within_3.5_Å_xyz": "H 0.00 0.00 0.00; O 0.22 0.83 0.48; O -0.36 -1.39 -0.94; Zn 1.58 0.12 1.67; Zn -0.93 2.05 -0.74; Zn -0.07 -2.24 0.82; Zn -2.27 -0.89 -0.94; In -0.04 -0.23 -2.76; O 0.32 -1.22 2.54; O 0.63 1.87 -2.04; O -2.02 0.89 -1.82; O 2.98 -0.67 0.41; O -3.06 -0.24 0.70; Zn 1.75 2.66 -0.71; Zn 3.03 -0.29 -1.41", "formation_energy_eV": {"r²SCAN": -1.27, "HSE06": -1.08, "DD-PBE0": -0.78, "HISS": -0.8, "HSE06, relaxed": -1.1}, "notes": ["Converging it again in HSE06 moved an atom by 0.6 Å, to the same structure as another site, so the two count once in relaxed HSE06."]}, {"site": "O 96 (Zn4)", "its_metals_in_the_perfect_film_(and_how_many_O_each_has)": "Zn at 1.88 Å (4 O), Zn at 1.99 Å (5 O), Zn at 2.03 Å (5 O), Zn at 2.13 Å (5 O)", "hydrogen_is": "a hydroxyl", "hydrogen": [{"nearest_O_Å": 0.988, "next_O_Å": 1.81, "between_those_O_Å": 2.73, "nearest_O's_metals": "Zn at 1.96 Å (4 O), Zn at 2.03 Å (5 O), Zn at 2.06 Å (5 O)", "Bader_charge_e": 0.61}], "H's_wavenumbers_cm⁻¹": [3251, 1048, 908], "film's_change": {"furthest_move": "Zn by 0.61 Å", "move_over_0.5_Å": "1 Zn and 1 O", "bonds_broken": "3 Zn–O"}, "atoms_within_3.5_Å_xyz": "H 0.00 0.00 0.00; O 0.76 0.05 0.63; O -1.00 -0.84 -1.26; Zn -0.28 -2.31 0.03; Zn 1.62 1.89 0.57; Zn 0.32 -0.26 2.52; Zn 2.41 -0.91 -0.14; O -0.57 2.51 0.69; O -0.91 -1.82 1.92; Zn -2.72 -0.08 -0.86; O 2.26 -0.32 -2.14; Zn -2.20 1.85 1.40; O 1.57 -2.75 -0.78; In -0.67 2.94 -1.36; In -0.56 -0.13 -3.27; O -3.22 0.23 1.01; O -2.54 1.86 -1.50; O 3.34 0.96 0.33", "formation_energy_eV": {"r²SCAN": -1.25, "HSE06": -1.12, "DD-PBE0": -0.82, "HISS": -0.95, "HSE06, relaxed": -1.1}}], "lowest_H⁻_at_charge_−1,_from_150_starts": [{"hydrogen_is": "H on metal", "hydrogen": [{"nearest_O_Å": 2.561, "its_metals": "Zn at 1.63 Å (3 O), In at 1.88 Å (5 O), Zn at 2.18 Å (4 O)", "Bader_charge_e": -0.45}], "H's_wavenumbers_cm⁻¹": [1748, 909, 515], "film's_change": {"furthest_move": "O by 1.20 Å", "move_over_0.5_Å": "4 O and 1 Zn", "bonds_broken": "3 Zn–O", "bonds_made": "2 Zn–O"}, "atoms_within_3.5_Å_xyz": "H 0.00 0.00 0.00; Zn 1.57 -0.06 -0.46; In -1.33 1.12 0.72; Zn -0.63 -1.91 -0.84; O 1.44 -1.99 -0.72; O -0.75 -2.19 1.23; O -0.82 -0.80 -2.42; O 0.46 2.38 1.24; O -1.11 2.29 -1.09; O -2.90 -0.35 -0.15; O -1.26 0.51 2.80; O 2.99 0.06 0.89; In -0.39 1.36 -2.81; O 2.35 1.28 -1.67; Zn 1.17 -2.71 1.10; Zn 2.23 1.62 1.76; Zn -0.73 -1.40 3.00", "formation_energy_eV": {"r²SCAN": 0.83, "HSE06": 0.67, "DD-PBE0": 0.35, "HISS": 0.25, "HSE06, relaxed": 0.65}}, {"hydrogen_is": "H on metal", "hydrogen": [{"nearest_O_Å": 2.569, "its_metals": "Zn at 1.62 Å (3 O), In at 1.87 Å (5 O), Zn at 2.15 Å (5 O)", "Bader_charge_e": -0.46}], "H's_wavenumbers_cm⁻¹": [1807, 890, 496], "film's_change": {"furthest_move": "O by 1.19 Å", "move_over_0.5_Å": "3 O and 1 Zn", "bonds_broken": "2 Zn–O", "bonds_made": "1 Zn–O"}, "atoms_within_3.5_Å_xyz": "H 0.00 0.00 0.00; Zn 1.51 -0.08 -0.59; In -1.39 1.10 0.61; Zn -0.88 -1.77 -0.83; O 1.38 -1.99 -0.85; O -0.74 -2.25 1.25; O 0.38 2.39 1.15; O -2.60 -0.69 -0.27; O -0.82 -0.74 -2.53; O -1.17 2.28 -1.20; O 2.92 0.08 0.79; O -1.33 0.53 2.71; Zn 1.15 -2.68 0.98; Zn 2.14 1.62 1.65; O 2.29 1.29 -1.78; In -0.42 1.39 -2.93; Zn -0.75 -1.39 2.94", "formation_energy_eV": {"r²SCAN": 0.83, "HSE06": 0.67, "DD-PBE0": 0.35, "HISS": 0.24, "HSE06, relaxed": 0.65}}], "level_(+1/−1)_with_H⁻_alone_at_−1,_from_the_conduction_edge_eV": {"r²SCAN": 1.06, "HSE06": 0.9, "DD-PBE0": 0.59, "HISS": 0.6, "HSE06, relaxed": 0.88}, "methods_agree_on_its_sign": true, "lowest_hydroxyls_beside_two_trapped_electrons_at_charge_−1,_from_405_starts": [{"hydrogen_is": "a hydroxyl", "hydrogen": [{"nearest_O_Å": 0.976, "next_O_Å": 1.94, "between_those_O_Å": 2.88, "nearest_O's_metals": "Zn at 2.06 Å (4 O), Zn at 2.14 Å (5 O), Zn at 2.15 Å (4 O)", "Bader_charge_e": 0.58}], "trapped_electrons": {"of_the_highest_filled_level": "Zn with 3 O has 17% (and gains 0.42 e), In with 4 O has 17% (and gains 0.55 e)", "closest_of_those_metals": "Zn–In at 2.74 Å, against 3.35 in the perfect film"}, "H's_wavenumbers_cm⁻¹": [3491, 915, 758], "film's_change": {"furthest_move": "O by 1.45 Å", "move_over_0.5_Å": "4 O, 2 Zn and 1 In", "bonds_broken": "1 In–O and 4 Zn–O", "bonds_made": "2 Zn–O"}, "atoms_within_3.5_Å_xyz": "H 0.00 0.00 0.00; O -0.75 -0.09 0.62; O 1.34 -0.40 -1.34; Zn 1.78 -1.63 0.11; Zn -2.18 -1.20 -0.54; Zn -2.04 1.60 0.77; Zn -1.00 -1.53 2.07; In 1.42 1.59 1.77; Zn 0.02 -1.32 -2.56; Zn -1.48 1.30 -2.33; O -2.78 0.47 -1.23; O 1.26 2.80 -0.08; In 1.90 1.82 -1.78; O 1.50 -1.79 2.22; O -1.26 -2.53 -1.64; O -0.72 2.38 2.19", "formation_energy_eV": {"r²SCAN": 0.63, "HSE06": 0.44, "DD-PBE0": 0.13, "HISS": 0.23, "HSE06, relaxed": 0.41}, "notes": ["Here, in r²SCAN, the highest filled level lies over the conduction edge or within 0.3 eV of it, so in a larger cell the band may take its electrons.", "It came from the search at a single site, whose runs are in that one's record.", "The film doesn't go back once this form is undone, but in r²SCAN stays 0.44 eV over where it began, which could hide a gain of its own."]}, {"hydrogen_is": "a hydroxyl", "hydrogen": [{"nearest_O_Å": 0.97, "next_O_Å": 2.38, "between_those_O_Å": 3.03, "nearest_O's_metals": "Zn at 2.03 Å (4 O), Zn at 2.12 Å (3 O), In at 2.24 Å (6 O)", "Bader_charge_e": 0.57}], "trapped_electrons": {"of_the_highest_filled_level": "Zn with 3 O has 15% (and gains 0.40 e), Zn with 3 O has 11% (and gains 0.34 e), In with 4 O has 10% (and gains 0.41 e)", "closest_of_those_metals": "Zn–Zn at 2.61 Å, against 3.00 in the perfect film"}, "H's_wavenumbers_cm⁻¹": [3651, 886, 692], "film's_change": {"furthest_move": "O by 1.44 Å", "move_over_0.5_Å": "5 O, 4 Zn and 1 In", "bonds_broken": "1 In–O and 4 Zn–O", "bonds_made": "3 Zn–O"}, "atoms_within_3.5_Å_xyz": "H 0.00 0.00 0.00; O 0.74 0.30 0.55; O -1.55 1.46 -1.06; Zn 0.34 -0.48 2.39; Zn -1.87 1.38 0.89; Zn -0.17 0.87 -2.41; Zn 0.54 2.37 0.97; In 2.63 -0.45 -0.39; O -1.75 -2.12 0.08; O 1.68 0.32 -2.21; O -1.54 0.09 2.48; Zn 0.05 -3.01 0.13; O 1.78 -2.43 -0.64; O 0.50 -2.43 2.07; Zn -1.97 -1.87 2.00", "formation_energy_eV": {"r²SCAN": 0.79, "HSE06": 0.59, "DD-PBE0": 0.28, "HISS": 0.34, "HSE06, relaxed": 0.57}, "notes": ["Here, in r²SCAN, the highest filled level lies over the conduction edge or within 0.3 eV of it, so in a larger cell the band may take its electrons.", "The film doesn't go back once this form is undone, but in r²SCAN stays 0.44 eV over where it began, which could hide a gain of its own."]}, {"hydrogen_is": "a hydroxyl", "hydrogen": [{"nearest_O_Å": 0.976, "next_O_Å": 1.97, "between_those_O_Å": 2.92, "nearest_O's_metals": "Zn at 2.00 Å (4 O), Zn at 2.07 Å (4 O), Zn at 2.09 Å (4 O)", "Bader_charge_e": 0.57}], "trapped_electrons": {"of_the_highest_filled_level": "Zn with 3 O has 17% (and gains 0.39 e), In with 4 O has 16% (and gains 0.55 e)", "closest_of_those_metals": "Zn–In at 2.81 Å, against 3.35 in the perfect film"}, "H's_wavenumbers_cm⁻¹": [3476, 1063, 737], "film's_change": {"furthest_move": "O by 1.47 Å", "move_over_0.5_Å": "2 O and 1 Zn", "bonds_broken": "1 In–O and 3 Zn–O", "bonds_made": "1 Zn–O"}, "atoms_within_3.5_Å_xyz": "H 0.00 0.00 0.00; O 0.70 0.55 -0.41; O -1.05 -1.41 0.88; Zn 0.93 1.61 1.38; In -1.34 -1.36 -1.45; Zn 2.46 -0.41 0.12; Zn 0.14 1.56 -2.03; Zn 0.21 -1.02 2.42; O 1.88 -0.07 1.93; O -0.91 1.92 1.70; O -1.06 0.23 -2.95; Zn 1.32 -1.98 -2.12; O -3.18 -0.28 -0.77; O -1.41 2.62 -1.58; Zn -1.74 3.00 0.28", "formation_energy_eV": {"r²SCAN": 0.85, "HSE06": 0.64, "DD-PBE0": 0.34, "HISS": 0.45, "HSE06, relaxed": 0.62}, "notes": ["Here, in r²SCAN and HSE06, the highest filled level lies over the conduction edge or within 0.3 eV of it, so in a larger cell the band may take its electrons.", "The film doesn't go back once this form is undone, but in r²SCAN stays 0.44 eV over where it began, which could hide a gain of its own."]}, {"hydrogen_is": "a hydroxyl", "hydrogen": [{"nearest_O_Å": 0.977, "next_O_Å": 2.04, "between_those_O_Å": 2.99, "nearest_O's_metals": "Zn at 2.06 Å (4 O), Zn at 2.12 Å (4 O), In at 2.46 Å (5 O)", "Bader_charge_e": 0.58}], "trapped_electrons": {"of_the_highest_filled_level": "Zn with 2 O has 21% (and gains 0.58 e), Zn with 3 O has 17% (and gains 0.49 e)", "closest_of_those_metals": "Zn–Zn at 2.27 Å, against 2.95 in the perfect film"}, "H's_wavenumbers_cm⁻¹": [3502, 990, 720], "film's_change": {"furthest_move": "O by 2.19 Å", "move_over_0.5_Å": "4 O and 2 Zn", "bonds_broken": "8 Zn–O", "bonds_made": "1 In–O and 2 Zn–O"}, "atoms_within_3.5_Å_xyz": "H 0.00 0.00 0.00; O 0.33 0.32 0.86; O -0.19 -0.83 -1.85; O -1.06 1.85 -0.91; Zn 0.67 2.28 0.10; Zn 0.29 -1.39 2.00; Zn -1.24 -2.12 -0.82; Zn -2.54 0.82 -0.12; Zn -0.53 1.06 -2.61; O -1.05 -2.48 1.00; Zn 1.71 -1.22 -2.01; In -1.07 1.39 2.58; Zn 3.23 0.53 0.30; O 3.02 0.13 -1.54; O -1.11 -0.68 3.16; O 0.30 2.89 1.94", "formation_energy_eV": {"r²SCAN": 0.86, "HSE06": 0.7, "DD-PBE0": 0.38, "HISS": 0.28, "HSE06, relaxed": 0.66}, "notes": ["Here, in r²SCAN, the highest filled level lies over the conduction edge or within 0.3 eV of it, so in a larger cell the band may take its electrons.", "The film doesn't go back once this form is undone, but in r²SCAN stays 0.54 eV over where it began, which could hide a gain of its own."]}], "that_level_with_the_lower_of_H⁻_and_a_hydroxyl_beside_two_trapped_electrons_eV": {"r²SCAN": 0.97, "HSE06": 0.78, "DD-PBE0": 0.48, "HISS": 0.59, "HSE06, relaxed": 0.76}, "methods_agree_on_that_one's_sign": true, "note_on_it": "In r²SCAN it rests on a shallow trap, whose electrons the band may take in a larger cell.", "notes": ["The defect was undone at 60 minima of charge +1, and the film gained under 0.05 eV at each."], "run_times": ["rough r²SCAN relaxations of a search, in our DFT code, 66 runs (150 to 151 atoms): 9 to 49 s each on one H200.", "r²SCAN single points at the search's sites, with the search for lower states, in our DFT code, 4 runs (151 atoms): 21 to 92 s each on one H200.", "r²SCAN single points at the search's sites, with the search for lower states, in our DFT code (151 atoms): 10 s on one H100.", "r²SCAN relaxation and single point, in our DFT code, 10 runs (150 to 151 atoms): 10 to 16 s each on one H200.", "single points in HSE06, DD-PBE0, HISS, with the search for lower states, in our DFT code, 22 runs (150 to 151 atoms): 33 to 60 s each on one H200.", "HSE06 relaxation and single point, in our DFT code, 10 runs (150 to 151 atoms): 17 to 23 s each on one H200.", "single points in r²SCAN, HSE06, DD-PBE0, HISS, with the search for lower states, in our DFT code (150 atoms): 89 s on one H200.", "single points in HSE06, with the search for lower states, in our DFT code (150 atoms): 38 s on one H200.", "the whole cell's rough r²SCAN force constants, by finite differences, in our DFT code, 19 runs (151 atoms): 96 to 141 s each on one H200.", "r²SCAN saddle search and single point, in our DFT code, 12 runs (151 atoms): 11 to 15 s each on one H200.", "HSE06 saddle search and single point, in our DFT code, 12 runs (151 atoms): 23 to 31 s each on one H200.", "the molecule H₂ in each method, in our DFT code (2 atoms): 64 s on one H200.", "r²SCAN saddle search and single point, in our DFT code, 3 runs (151 atoms): 168 to 175 s each on 8 vCPUs (AMD EPYC).", "single points in HSE06, DD-PBE0, HISS, with the search for lower states, in our DFT code, 6 runs (151 atoms): 36 to 64 s each on one H100.", "HSE06 saddle search and single point, in our DFT code, 3 runs (151 atoms): 23 to 29 s each on one H100.", "the whole cell's rough r²SCAN force constants, by finite differences, in our DFT code, 3 runs (151 atoms): 119 to 130 s each on one H100.", "r²SCAN force constants by finite differences, in our DFT code, 9 runs (151 atoms): 9 to 14 s each on one H200.", "rough r²SCAN relaxations of a search, in our DFT code, 107 runs (150 to 151 atoms): 98 to 1,688 s each on 4 vCPUs (AMD EPYC, Intel Xeon).", "r²SCAN relaxation and single point, in our DFT code, 6 runs (150 to 151 atoms): 197 to 618 s each on 8 vCPUs (Intel Xeon).", "HSE06 relaxation and single point, in our DFT code, 3 runs (151 atoms): 22 to 24 s each on one H100.", "r²SCAN force constants by finite differences, in our DFT code, 3 runs (151 atoms): 271 to 1,208 s each on 8 vCPUs (AMD EPYC, Intel Xeon)."]}